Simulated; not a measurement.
{"formula": "La2MgPd3Al4", "space_group": "P-4m2", "property": "plasma frequency and Fermi velocity", "method": {"name": "r²SCAN", "program": "The DFT code and BoltzTraP2 26.3.1", "known_error": "In our tests on 28 metals, its plasma frequencies missed the measured ones by 13% in the median and were mostly too high, most of all in the magnets Fe and FeSn, at 1.7 and 2.6 times the measured."}, "notes": ["BoltzTraP2 interpolated the bands from 654 irreducible k-points. The sums over the Fermi surface are at 300 K, without spin–orbit coupling. The plasma frequency is Drude's, unscreened. All electrons are taken to have one mean free path λ, which isn't calculated. Correlations that make electrons heavier are left out."], "structure": {"cell": {"a": 4.331, "c": 10.987}, "sites": [["La", "2g", 0, 0.5, 0.2613], ["Mg", "1a", 0, 0, 0], ["Pd", "1b", 0.5, 0.5, 0], ["Pd", "2g", 0, 0.5, 0.6238], ["Al", "1c", 0.5, 0.5, 0.5], ["Al", "1d", 0, 0, 0.5], ["Al", "2g", 0, 0.5, 0.8531]], "relaxed_in": "r²SCAN", "starting_structure": "a calculated one from the Alexandria database"}, "values": {"plasma_frequency_eV": 4.0, "rms_fermi_velocity_1e5_m_per_s": 4.14, "resistivity_times_mean_free_path_1e-16_ohm_m2": 13.7, "lowest_plasma_frequency_eV": 2.42, "highest_plasma_frequency_eV": 4.59, "resistivity_times_mean_free_path_along_best_axis_1e-16_ohm_m2": 10.5, "resistivity_times_mean_free_path_along_worst_axis_1e-16_ohm_m2": 34.8}, "ground_state": {"method": "r²SCAN", "program": "dft", "energy_above_hull_meV_per_atom": 72, "magnetic_order": "none"}, "notes_on_the_results": {"notes": ["The plasma frequency is 4.59 eV in the ab plane and 2.42 along c, with a root mean square of 4.00. On their own k-mesh, these sums have 0.73 states per eV and atom at the Fermi level.", "The resistivity times λ is 10.5 × 10⁻¹⁶ Ω m² in the ab plane and 34.8 along c, with a harmonic mean of 13.7."]}, "run_times": {"this_property": ["r²SCAN single point with band energies (10 atoms, 256 k-points, bands at 50 k-points): 14 s on 4 vCPUs (AMD EPYC).", "r²SCAN single point with band energies, 6 runs (10 atoms, 256 k-points): from 12 s (bands at 105 k-points) to 31 s (bands at 654 k-points) on 16 vCPUs, summing to 2.0 min.", "BoltzTraP2, band interpolation and Boltzmann transport, 4 runs (10 atoms, 10 bands): from 4 s (50 irreducible k-points) to 11 s (654 irreducible k-points) on 4 vCPUs, summing to 27 s.", "Together these used 35 vCPU-minutes."]}}